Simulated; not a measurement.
{"formula": "WRu7", "space_group": "P-6m2", "property": "dilute substitutional solute", "of": {"solute": "Mn"}, "method": {"name": "r²SCAN supercell, relaxed in a fixed cell and corrected for its strain", "program": "dft", "known_error": "In pure non-magnetic metals, plain r²SCAN missed 22 measured heats of solution by 0.13 eV on average and up to 0.5, 32 changes of volume by 0.6 Å³ and up to 3.8, with transition metals' the worst, and 18 bindings with a vacancy by 0.07 eV and up to 0.2, and all three heats at saturation were 0.3 to 0.7 eV too high; no compound was checked."}, "notes": ["One atom of Mn took the place of one of Ru or W in a supercell of 48 atoms that repeats every 9.4 Å, and the atoms were relaxed in the fixed cell. Each of four unlike sites was calculated.", "No site between the atoms was calculated. Each relaxation kept its starting symmetry, so a lower form with less would have been missed. Zero-point motion and the entropy of vibrations are left out.", "An element's sites are numbered in the order in which the structure lists them.", "The values leave out spin–orbit coupling."], "structure": {"cell": {"a": 5.44, "c": 4.299}, "sites": [["W", "1a", 0, 0, 0], ["Ru", "1d", "1/3", "2/3", 0.5], ["Ru", "3j", 0.4966, 0.5034, 0], ["Ru", "3k", 0.8309, 0.1691, 0.5]], "relaxed_in": "r²SCAN", "starting_structure": "an ordered model of a disordered alloy, made by putting other elements into a structure from the Materials Project or the Crystallography Open Database and relaxing it with the learned potential PET-OMat"}, "values": {"replaces": "Ru", "site": ["Ru", "3j", 0.4966, 0.5034, 0], "heat_of_solution_from_its_element_eV": 0.16, "chemical_potential_of_the_replaced_atom_for_that_heat_from_its_element_eV": -0.01, "heat_of_solution_at_saturation_eV": 0.41, "change_of_volume_Å3_per_solute_atom": -0.2, "solute_moment_μB": 3.2}, "ground_state": {"method": "r²SCAN", "program": "dft", "energy_above_hull_meV_per_atom": 0, "magnetic_order": "none"}, "notes_on_the_results": {"notes": ["Its heat of solution on Ru2 is 0.16 eV, counted from antiferromagnetic δ-Mn (space group Im-3m, lower in r²SCAN than its usual form). That is for the growth of the host that favours the solute most, with a chemical potential, counted from the element at 0 K, of −0.01 eV for Ru, in equilibrium with solid W₃Ru₁₃ from our own calculations. It would be 0.17 eV on Ru3, 0.25 eV on Ru1 and 0.33 eV on W, in the growth that favours each. So those differences aren't site preferences. In a growth in which the host is poorest in Ru, the Mn prefers the site of Ru2 to that of W by 0.27 eV. In a growth in which the host is poorest in W, the Mn prefers the site of Ru2 to that of W by 0.15 eV. At saturation the heat on Ru2 is 0.41 eV, with chemical potentials, counted from the elements at 0 K, of −0.24 eV for Mn and 0.00 eV for Ru, in equilibrium with solid MnRu (structure by analogy) and solid WMnRu₂ from our own calculations. That heat depends on how stable solid MnRu and solid WMnRu₂ really are, for which only a predicted structure was used. The higher that is, the less dissolves.", "Relaxing moves the nearest atoms: 10 Ru by under 0.01 Å on average; 2 W by 0.03 Å outwards on average. By the cell's stress and the host's bulk modulus, each atom of Mn would hardly change the crystal's volume, by −0.2 Å³. The Mn has a moment of 3.23 μB. A real solute's may fluctuate or be screened, which this calculation can't show, and its size and heat depend on it. The cell has a net moment of 2.58 μB, along the solute's. The host's largest moments, up to 0.11 μB, are on 2 Ru at 2.7 Å from the solute's site."]}, "run_times": {"this_property": ["Choice of a supercell: 3 s on 16 vCPUs (AMD EPYC).", "r²SCAN single point, 3 runs (8 atoms, 1,296 k-points): 21 to 28 s each on 4 vCPUs, summing to 70 s.", "r²SCAN single point, 8 runs (48 atoms, spin-polarised): from 50 s (3×3×3 k-mesh) to 7.2 min (6×6×6 k-mesh) on 16 vCPUs (AMD EPYC), summing to 26 min.", "r²SCAN relaxation in a fixed cell, 12 runs (48 atoms, 3×3×3 k-mesh): from 29 s (4 steps) to 2.9 min (spin-polarised, 5 steps) on 16 vCPUs (AMD EPYC), summing to 15 min.", "Together these used 11 vCPU-hours.", "Its runs, timed or not, include those on the perfect crystal, but not any shared ones behind its elements' energies and its competing phases."]}}